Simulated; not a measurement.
{"formula": "SrSiN2", "space_group": "P2_1/c", "property": "band gap under pressure", "method": {"name": "r²SCAN, from cells of slightly less and more volume with the shape and atoms relaxed, at 0 K", "program": "dft", "known_error": "In our tests of r²SCAN on nine mostly stiff crystals without moments, the gap's dE/d ln V was on average 1.0 eV from the measured one and its dE/dP 7 meV per GPa, though a soft crystal's error per GPa can be many times that."}, "notes": ["The remaining notes are on the crystal's structure and ground state.", "The gap in r²SCAN is typically 20 to 30% too narrow, by our tests."], "values": {"gap_slope_with_pressure_meV_per_GPa": null, "gap_slope_with_log_volume_eV": null, "least_direct_gap_slope_with_log_volume_eV": null, "hydrostatic_bulk_modulus_GPa": null}, "structure": {"cell": {"a": 5.995, "b": 7.273, "c": 5.509, "beta": 113.49}, "sites": [["Sr", "4e", 0.1617, 0.0707, 0.3241], ["Si", "4e", 0.3926, 0.6413, 0.4343], ["N", "4e", 0.2819, 0.7274, 0.1188], ["N", "4e", 0.2932, 0.0899, 0.9162]], "relaxed_in": "r²SCAN", "starting_structure": "a measured one from the Crystallography Open Database"}, "ground_state": {"method": "r²SCAN", "program": "dft", "energy_above_hull_meV_per_atom": 0, "band_gap_eV": 3.4, "magnetic_order": "none"}, "notes_on_the_results": {"notes": ["Under pressure the cell's shape doesn't follow smoothly, so the numbers that follow may be far off, and don't count as results. With 2% less and more volume (steps of 0.02 in ln V), and the shape and atoms relaxed, the pressure changes by +2.26 and −2.04 GPa, which is a bulk modulus of 107 GPa. Each 1% of volume changes a by 0.25%, b by 0.33% and c by 0.26%, and the angles too. The r²SCAN gap changes by +25 meV when squeezed and by −23 meV when stretched, so dE/d ln V is −1.21 eV and dE/dP is 11.3 meV per GPa. The least direct gap changes by −35 meV when squeezed and by −26 meV when stretched. Those make no single slope. The squeezed side alone gives a dE/d ln V of 1.77 eV and the stretched side −1.30, and neither counts as a result."]}, "run_times": {"this_property": ["r²SCAN relaxation in a fixed cell, 9 runs (16 atoms, 180 k-points): from 10 s (1 step) to 19 s (5 steps) on 16 vCPUs (AMD EPYC), summing to 2.2 min.", "r²SCAN single point with band energies, 3 runs (16 atoms, 48 k-points): from 5 s (bands at 69 k-points) to 8 s (bands at 51 k-points) on 16 vCPUs (AMD EPYC), summing to 18 s.", "Together these used 40 vCPU-minutes."]}}